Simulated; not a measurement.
{"formula": "Na2SeS", "space_group": "P-6m2", "property": "Bader charges", "method": {"name": "r²SCAN, with Bader's analysis of the density", "program": "our DFT code", "known_error": "In our tests on over 100 crystals, our DFT code's and VASP's mean charges of an element differed by 0.01 e in the median, and by about 0.3 e at most, in perchlorates, where our DFT code's match a calculation with all the electrons."}, "notes": ["A Bader charge is not an oxidation state: in a salt it's usually smaller, and in an alloy it also counts how the atoms share the space.", "Our own script averages the atoms' charges, and gives any maximum of the density on a bond between two like atoms of a non-metal or metalloid to those atoms.", "The remaining notes are on the crystal's structure and ground state.", "The gap in r²SCAN is typically 20 to 30% too narrow, by our tests."], "structure": {"cell": {"a": 4.559, "c": 10.501}, "sites": [["Na", "1a", 0, 0, 0], ["Na", "1d", "1/3", "2/3", 0.5], ["Na", "2i", "2/3", "1/3", 0.2418], ["Se", "2g", 0, 0, 0.3837], ["S", "2h", "1/3", "2/3", 0.1028]], "relaxed_in": "r²SCAN", "starting_structure": "a calculated one from the Open Quantum Materials Database"}, "values": {"mean_charges_e": {"Na": 0.86, "Se": -0.85, "S": -0.86}, "mean_basin_volumes_Å3": {"Na": 9.7, "Se": 39.6, "S": 35.5}}, "ground_state": {"method": "r²SCAN", "program": "our DFT code", "energy_above_hull_meV_per_atom": 6, "magnetic_order": "none"}, "run_times": {"this_property": ["Our DFT code, r²SCAN single point with Bader charges (8 atoms, 256 k-points): 14 s on 4 vCPUs (Intel Xeon)."]}}